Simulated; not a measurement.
{"formula": "ScGa", "space_group": "I4_1/amd", "property": "Bader charges", "method": {"name": "r²SCAN, with Bader's analysis of the density", "program": "our DFT code", "known_error": "In our tests on over 100 crystals, our DFT code's and VASP's mean charges of an element differed by 0.01 e in the median, and by about 0.3 e at most, in perchlorates, where our DFT code's match a calculation with all the electrons."}, "notes": ["A Bader charge is not an oxidation state: in a salt it's usually smaller, and in an alloy it also counts how the atoms share the space.", "Our own script averages the atoms' charges, and gives any maximum of the density on a bond between two like atoms of a non-metal or metalloid to those atoms.", "Electrons between the atoms, as in an electride, count as an atom's unless the density has a maximum there."], "values": {"mean_charges_e": {"Sc": 1.51, "Ga": -1.51}, "mean_basin_volumes_Å3": {"Sc": 12.7, "Ga": 27.1}}, "structure": {"origin_choice": 2, "cell": {"a": 3.963, "c": 20.268}, "sites": [["Sc", "8e", 0, 0.25, 0.0691], ["Ga", "8e", 0, 0.25, 0.2101]], "relaxed_in": "r²SCAN", "starting_structure": "a calculated one from the Alexandria database"}, "ground_state": {"method": "r²SCAN", "program": "our DFT code", "energy_above_hull_meV_per_atom": 0, "magnetic_order": "none"}, "run_times": {"this_property": ["Our DFT code, r²SCAN single point with Bader charges (8 atoms, 675 k-points): 29 s on 4 vCPUs (Intel Xeon)."]}}